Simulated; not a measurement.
{"formula": "HgCr2O4", "space_group": "Fd-3m", "property": "electric field gradients and quadrupole couplings", "method": {"name": "r²SCAN+U (U = 1 eV on Cr)", "program": "dft", "known_error": "In our tests on 74 crystals, none a known magnet or with a U, 83 quadrupole couplings lay typically 10% from the measured ones, but small ones can be far off, and in four salts with nearly degenerate d orbitals Fe's Mössbauer splittings were mostly 1.6 to 3 times too large."}, "notes": ["The gradients are for atoms at rest. Vzz is the tensor's principal value of largest size. A coupling is the size of eQVzz/h, for the isotope's tabulated quadrupole moment Q (Stone, IAEA, INDC(NDS)-0833, 2021).", "Spin–orbit coupling is left out, which can move the gradients at and beside Hg. In our tests it moved some heavy elements' by next to nothing, and Bi's in Bi₂Se₃ by over half.", "The gradients are those of the magnetic state, whose order, uneven filling of the orbitals or slight distortion can give a site a gradient or an asymmetry that the structure's symmetry forbids. Where it makes a site's atoms differ, the largest is given. An NQR line leaves out the hyperfine field of that order, which would split it.", "The remaining notes are on the crystal's structure and ground state.", "In our tests on oxides, the gap in r²SCAN with a U missed measured ones by 0.5 eV on average, and was about as often too wide as too narrow.", "r²SCAN+U can choose the wrong magnetic order, or give one to a crystal that really has none."], "structure": {"origin_choice": 2, "cell": {"a": 8.698}, "sites": [["Hg", "8a", 0.125, 0.125, 0.125], ["Cr", "16d", 0.5, 0.5, 0.5], ["O", "32e", 0.2708, 0.2708, 0.2708]], "relaxed_in": "r²SCAN+U (U = 1 eV on Cr)", "starting_structure": "a measured one from the Crystallography Open Database"}, "values": {"sites": {"Hg": {"Vzz_1e21_V_per_m2": 0.0}, "Cr": {"Vzz_1e21_V_per_m2": -2.74, "asymmetry": 0.0, "isotope": "53Cr", "quadrupole_coupling_size_MHz": 9.95, "highest_NQR_line_MHz": 4.98}, "O": {"Vzz_1e21_V_per_m2": 2.3, "asymmetry": 0.0, "Vzz_axis": "along ⟨111⟩ (towards a neighbouring Hg)", "isotope": "17O", "quadrupole_coupling_size_MHz": 1.43, "highest_NQR_line_MHz": 0.428}}}, "ground_state": {"method": "r²SCAN+U", "program": "dft", "energy_above_hull_meV_per_atom": 9, "magnetic_order": "ferromagnetic"}, "notes_on_the_results": {"notes": ["Among the atoms of O, Vzz lies along 4 different directions.", "By Löwdin's projections, O's p orbital along the axis of Vzz holds 1.68 electrons, and the two across it 1.71 each on average. These counts move charge from anions to cations, so they compare only between sites with like neighbours, and to about 0.03 electron. In our tests an imbalance of under 0.2 electron followed the gradient poorly.", "The remaining notes are on the crystal's structure and ground state.", "The gap depends on the magnetic order: on the k-points of the final runs in r²SCAN+U, an order with opposed spins at +3.3 meV per Cr has a gap about 0.3 eV wider than the given order's."]}, "run_times": {"this_property": ["r²SCAN+U single point with electric field gradients (14 atoms, 6×6×6 k-mesh, spin-polarised): 21 s on 4 vCPUs (AMD EPYC).", "r²SCAN+U single point (14 atoms, 6×6×6 k-mesh, spin-polarised): 26 s on 4 vCPUs (AMD EPYC).", "Together these used 3.1 vCPU-minutes."]}}